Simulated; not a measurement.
{"formula": "Pb4V2O4(Se2O5)(SeO3)4", "space_group": "Fdd2", "property": "the gap in a hybrid made for molecules, with unscreened exchange at long range", "method": {"name": "a long-range corrected hybrid, starting from the crystal as relaxed in r²SCAN", "program": "dft", "settings": {"hybrid": "LC-wPBE"}, "run_in": "LC-ωPBE", "as_run": ["The DFT code calculated the crystal as relaxed in r²SCAN, with no atom moved, in LC-ωPBE, which has no exact exchange at short range and 100% at long range, on PBE."], "in_general": "CAM-B3LYP (Yanai et al., 2004) and LC-ωPBE (Vydrov and Scuseria, 2006) lack a crystal's screening. Spin–orbit coupling and zero-point motion are left out. Allowing for those, in our tests CAM-B3LYP's gaps were 1 to 3 eV too wide in semiconductors and main-group oxides, and LC-ωPBE's 4 to 5, reaching 5 and 7 with partly filled d shells. CAM-B3LYP was within about 1 eV in alkali halides and alkaline-earth fluorides. The DFT code gives the levels and the moments. Our own scripts find the band edges, taking levels between the k-mesh's points from a like hybrid of shorter range.", "caveats": ["Spin–orbit coupling, which is left out, may narrow this gap. In our tests on 186 insulators with lead, pooled over methods from PBE and r²SCAN to hybrids and G₀W₀, it took 0.3 eV off the gap in the median, and up to 1.4."]}, "notes": ["The DFT code calculated the crystal as relaxed in r²SCAN, with no atom moved, in LC-ωPBE, which has no exact exchange at short range and 100% at long range, on PBE."], "structure": {"cell": {"a": 12.318, "b": 25.007, "c": 13.1}, "sites": [["Pb", "16b", 0.1047, 0.2106, 0], ["Pb", "16b", 0.1172, 0.1306, 0.7175], ["V", "16b", 0.11, 0.1324, 0.2564], ["Se", "16b", 0.0972, 0.0599, 0.9587], ["Se", "16b", 0.1075, 0.4495, 0.7252], ["Se", "16b", 0.1188, 0.0292, 0.5074], ["O", "8a", 0, 0, 0.4443], ["O", "16b", 0.0146, 0.4268, 0.5337], ["O", "16b", 0.0281, 0.404, 0.7908], ["O", "16b", 0.0458, 0.208, 0.5627], ["O", "16b", 0.046, 0.0582, 0.8387], ["O", "16b", 0.0598, 0.0564, 0.6112], ["O", "16b", 0.0636, 0.1671, 0.1602], ["O", "16b", 0.0692, 0.2251, 0.8038], ["O", "16b", 0.0723, 0.1563, 0.3949], ["O", "16b", 0.0737, 0.3296, 0.4644], ["O", "16b", 0.0858, 0.3698, 0.205]], "relaxed_in": "r²SCAN", "starting_structure": "a measured one from the Crystallography Open Database"}, "values": {"band_gap_by_LC-ωPBE_in_eV": 8.86}, "notes_on_the_results": {"notes": ["Band gap (LC-ωPBE): 8.86 eV, indirect, from Γ to a point near k = (0.6, 0, 0). The least direct gap is 8.89 eV, at Γ. Spin–orbit coupling, which is left out, may narrow this gap. In our tests on 186 insulators with lead, pooled over methods from PBE and r²SCAN to hybrids and G₀W₀, it took 0.3 eV off the gap in the median, and up to 1.4. r²SCAN's own gap is 2.55 eV, and its least direct gap is 2.56 eV. Here k is in the reciprocal axes of the conventional cell."]}, "run_times": {"this_calculation": ["LC-ωPBE single point (66 atoms, 9 k-points): 5.0 min on 32 vCPUs (AMD EPYC).", "The DFT code, double-range-separated hybrid single point with band energies (66 atoms, 9 k-points, bands at 2 k-points): 6.0 min on 32 vCPUs (AMD EPYC).", "Together these used 5.9 vCPU-hours."]}}